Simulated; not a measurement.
{"material": "amorphous Si₅₈B₂₄Ge₁₈ oxide", "nominal_atomic_percent": {"B": 8.33, "Ge": 6.25, "O": 65.28, "Si": 20.14}, "how_its_cells_were_made": "The learned potential PET-MAD-S 1.6 cooled 6 melts of about 99 atoms (starting temperature 3600 to 4500 K) at 98 to 120 K/ps, with its pressure corrected to DFT's, to 45% of their starting temperature, and then to 300 K in a few ps. VASP, in r²SCAN+rVV10 without spin, then relaxed each glass's atoms and volume at 0 K. Springs kept the hot anions from pairing. So fast a quench leaves more disorder than a real glass has, and the composition may really crystallise or unmix.", "cell": "Number 5 of 6. One cell's values scatter about the glass's.", "atoms_in_the_cell": {"B": 10, "Ge": 6, "O": 67, "Si": 20}, "structure": {"method": "A learned potential's quench, last relaxed in r²SCAN+rVV10 by our DFT code.", "cubic_cell_side_angstrom": 11.912, "positions_angstrom": {"B": [[6.07, 7.11, 1.11], [11.33, 4.3, 2.56], [3.37, 7.15, 6.56], [9.89, 4.8, 0.5], [6.33, 2.05, 1.33], [6.36, 9.53, 0.71], [5.99, 2.05, 3.74], [0.04, 8.06, 4.71], [10.71, 4.13, 6.5], [0.88, 7.05, 6.67]], "Ge": [[6.17, 10.32, 6.97], [9.04, 2.49, 8.26], [1.57, 10.04, 3.62], [11.55, 0.7, 8.07], [1.08, 2.53, 6.12], [10.16, 10.12, 7.76]], "O": [[4.65, 10.68, 6.22], [8.23, 10.9, 3.97], [9.0, 1.11, 5.31], [11.79, 7.4, 3.52], [2.11, 7.24, 6.07], [11.73, 7.4, 5.9], [7.74, 8.46, 3.3], [6.62, 6.36, 2.11], [5.82, 6.61, 11.79], [10.96, 4.82, 1.35], [0.55, 1.6, 9.26], [1.41, 11.77, 3.43], [10.41, 3.93, 3.48], [7.59, 8.25, 9.59], [11.46, 7.64, 0.88], [4.4, 7.65, 5.81], [8.11, 3.55, 4.6], [1.67, 4.37, 0.32], [5.71, 10.22, 3.83], [1.74, 6.52, 1.89], [7.25, 1.93, 0.32], [1.32, 9.14, 2.14], [0.44, 4.28, 9.19], [6.05, 10.3, 8.7], [8.44, 2.73, 9.87], [0.75, 6.56, 7.93], [9.83, 0.94, 8.27], [0.14, 1.1, 6.45], [3.9, 0.27, 4.2], [3.17, 9.69, 4.21], [6.23, 9.74, 11.28], [2.06, 2.91, 7.52], [9.86, 8.39, 10.88], [6.76, 8.84, 6.24], [9.63, 5.95, 11.73], [5.32, 5.4, 9.48], [2.91, 1.82, 2.35], [2.58, 3.13, 10.1], [9.85, 4.97, 5.85], [0.03, 3.92, 5.92], [11.7, 10.87, 8.17], [0.75, 4.22, 2.82], [9.07, 10.4, 9.16], [6.18, 6.6, 7.41], [3.6, 6.58, 7.78], [10.35, 3.51, 7.68], [9.78, 10.54, 6.11], [10.01, 8.39, 8.17], [2.29, 5.79, 10.09], [4.93, 2.9, 3.68], [4.17, 4.63, 11.6], [5.04, 8.03, 9.42], [7.04, 10.37, 1.56], [3.34, 4.43, 2.32], [8.75, 5.97, 3.59], [5.8, 8.43, 1.33], [9.19, 3.65, 0.32], [2.05, 2.14, 4.76], [6.65, 1.6, 2.6], [7.75, 2.61, 7.11], [5.11, 2.64, 1.12], [0.43, 9.38, 4.77], [6.56, 6.63, 4.77], [6.44, 1.67, 4.97], [11.74, 6.62, 10.35], [7.37, 11.47, 6.51], [6.84, 4.28, 11.26]], "Si": [[7.17, 9.98, 3.16], [1.86, 4.9, 1.84], [2.69, 4.49, 10.99], [6.21, 9.09, 9.79], [7.93, 3.12, 11.35], [7.42, 6.88, 3.43], [9.27, 4.65, 4.37], [8.6, 11.45, 5.45], [4.05, 2.98, 2.32], [5.04, 6.66, 8.55], [1.4, 2.97, 9.01], [0.83, 5.85, 9.36], [6.0, 7.42, 6.03], [5.56, 5.2, 11.05], [2.53, 1.01, 3.71], [4.37, 10.68, 4.62], [9.11, 8.79, 9.51], [7.84, 2.24, 5.52], [10.71, 7.15, 11.46], [0.61, 7.67, 2.08]]}}, "density": {"method": "The volume that VASP's r²SCAN+rVV10 gave after the learned potential's quench.", "known_error": "It was 4% from the measured density (root mean square) in 45 oxide glasses and dense films.", "caution": "Some of these results are doubtful; see the notes after them.", "g_per_cm3": 2.14, "notes_on_the_results": {"caution": ["In this cell, 14% of the volume lies over 2.2 Å from any atom, where another cell of this glass has 2%. Such holes can put the density, the conductivity and the dielectric constants far under a dense film's."]}}, "thermal_conductivity": {"method": "Calculated by the harmonic theory of Allen and Feldman, in r²SCAN+rVV10 without spin, by our plane-wave PAW DFT code. That relaxed the cell's atoms again at its volume, to 0.003 eV/Å, and found its force constants by perturbation theory, at 500 eV and Γ. They were interpolated to 4×4×4 wavevectors, with the long-ranged forces of the Born charges. A mode's diffusivity sums its couplings to the others by the heat flux, and we gave that sum's delta function a Gaussian's standard deviation of 1.6 meV, which is four spacings of the lower half of the modes. The modes have Bose–Einstein statistics, and the structure is frozen at every temperature. Anharmonicity, the long free paths of sound waves, any electrons' heat and a film's interfaces are left out.", "known_error": "It usually reads low, and it failed its check on films. For about 55 bulk oxide glasses at room temperature, it gave a median 0.8 of the measured value, and 0.65 to 1.1 for eight in ten. About a quarter of those were measured as diffusivities, which we multiplied by our own heat capacities. For 19 oxide and nitride films the median was 0.8 too, but that range was 0.5 to 1.6, and it predicted the changes between one laboratory's films no better than assuming none. In–Zn and In–Ga–Zn oxides read 0.45 to 0.75, and no oxide of Hf or Zr could be checked. Other temperatures are nearly unchecked, and the cold values can be much lower still, as Si₃N₄'s was at 100 K.", "at_300_k_w_per_m_k": 0.57, "along_x_y_and_z_at_300_k_w_per_m_k": [0.501, 0.453, 0.755], "by_temperature_w_per_m_k": {"100 K": 0.313, "150 K": 0.413, "200 K": 0.481, "250 K": 0.531, "300 K": 0.57, "400 K": 0.625, "500 K": 0.661, "600 K": 0.685}}, "dielectric_response": {"method": "Perturbation theory in r²SCAN+rVV10 by our DFT code, on a shifted 2×2×2 mesh, with the ions' part from the harmonic modes at Γ. One soft mode can dominate that part in a cell.", "known_error": "These weren't themselves checked against measurements. In 356 oxide cells both constants were a median 2% above those of a method in VASP, whose static constant erred by about 25% against measured oxides. That one was 1.6 to 1.8 times too high for five of nine films with much La or Zr, and only 0.4 to 0.6 of the four highest measured constants, those of Nb₂O₅, SrTa₂O₆, LaLuO₃ and a bismuth borate.", "electronic_dielectric_constant": 2.05, "static_dielectric_constant": 3.41, "mean_born_charges_e": {"B": 2.16, "Ge": 2.98, "O": -1.53, "Si": 3.17}}, "run_times": ["r²SCAN+rVV10 relaxation, perturbation theory with a field and Allen–Feldman sums in our DFT code (103 atoms): 1,073 s on 16 vCPUs (AMD EPYC)."]}